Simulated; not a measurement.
{"guest": "W", "face": "tetragonal MoSi₂(110)", "about": "W in place of Si, from the face inwards. That bears on whether it gathers at the face of a growing film of MoSi2, or is buried in it. The face was cut from the crystal with a = 3.22, c = 7.87 Å, with Mo and Si outermost.", "method": "Plane-wave PAW DFT in VASP 6.6.1, with its usual datasets at 450 eV. rev-vdW-DF2 made the structures, from the proposals of the learned potential PET-MAD. RPBE, BEEF-vdW and r²SCAN+rVV10 are single points on those, with all lengths scaled to each one's own lattice. The face is an ideal one, in a small cell with no other defect, and energies are electronic unless they say otherwise. The slab is Mo18Si36, 11.4 Å thick with its lowest 18 atoms held, in a cell of 0.54 nm² by 24.9 Å. Its k-mesh is 3×3 for structures and 5×5 for energies, which are extrapolated from a Gaussian smearing of 0.2 eV, and have a dipole correction. The slab's runs have no spin, and each state was tested for a magnet from one start in rev-vdW-DF2. Against rev-vdW-DF2's, lengths are +0.5% in RPBE, +0.0% in BEEF-vdW, -0.5% in r²SCAN+rVV10. The guest is counted from solid W, and the atom that it replaces from solid Si, which needn't be in equilibrium with this compound.", "search": "One Si atom was replaced in each of 3 of its planes. At each site, PET-MAD relaxed 32 starts up to 1.5 Å off the site, and DFT the lowest one or two that stayed within 2.4 Å of it and left the other atoms on theirs. Any structure in which whole planes of the film had slid was set aside, even if lower, since these values are for the unfaulted film. The guest may be lower between the atoms, on top of the face, or where a neighbour has filled the site, none of which is sought here, and nor is any barrier.", "known_errors": ["Our check against measurements, mostly quoted ones, had only lone atoms in pure metals, with no halogen and only two on a lattice site. It added the interstitials' zero-point energies. For the deepest H's energy against the enthalpy of solution in the bulk, in 14 cases (H), rev-vdW-DF2 was off by a mean 0.11 eV (24% of their mean size), and by 21% in the changes between them, which met our mark. The first figure is 42% in RPBE, 52% in BEEF-vdW and 23% in r²SCAN+rVV10. For the face's state against the deepest, beside the enthalpy of segregation, in 15 cases (C, S, Si and H), rev-vdW-DF2 was off by a mean 0.29 eV (23% of their mean size), and by 56% in the changes between them, which missed our mark. The first figure is 25% in RPBE, 25% in BEEF-vdW and 30% in r²SCAN+rVV10. Those on a lattice site were off by 0.70 eV (50%) and 0.75 eV (79%), against measurements that we had marked beforehand as weak.", "In random samples, the differences between a case's states and tops moved by a mean 0.01 eV (1% of their mean size) and at most 0.10 eV, in 174 cases, with two more k-points each way in rev-vdW-DF2. Lone atoms' formation energies then moved by a mean 0.01 eV (1% of their mean size) and at most 0.14 eV, in 171 cases. The Bader charges' grid wasn't tested.", "Our DFT code, a second code with its own datasets, differed on the energies between states and tops by a mean 0.02 eV (1% of their mean size) and at most 0.14 eV, in 122 cases, and in r²SCAN+rVV10 by a mean 0.02 eV (1% of their mean size) and at most 0.15 eV, in 122 cases. It didn't repeat the formation energies.", "On lattice sites, a larger slab moved those differences in rev-vdW-DF2 by a mean 0.11 eV (13% of their mean size) and at most 0.53 eV, in 18 cases, and the formation energies by a mean 0.09 eV (5% of their mean size) and at most 0.59 eV, in 20 cases.", "Between the atoms, a larger slab moved those differences in rev-vdW-DF2 by a mean 0.08 eV (4% of their mean size) and at most 0.37 eV, in 9 cases, and the formation energies by a mean 0.05 eV (4% of their mean size) and at most 0.20 eV, in 9 cases.", "With three times the starts, on the same potential, 1 of 119 states and 1 of 15 tops were new or over 0.05 eV lower."], "sites": [{"site_under_the_outermost_atoms_Å": 0.0, "the_guest_lies": "in the site", "formation_energy_eV": {"rev-vdW-DF2": 1.06, "RPBE": 1.03, "BEEF-vdW": 1.08, "r²SCAN+rVV10": 1.21, "range": "0.18 eV, 16% of their mean size", "signs": "agree"}, "energy_over_that_at_4.5_Å_eV": {"rev-vdW-DF2": -2.12, "RPBE": -2.15, "BEEF-vdW": -2.19, "r²SCAN+rVV10": -2.29, "range": "0.17 eV, 8% of their mean size", "signs": "agree"}, "in_rev-vdW-DF2": {"move_off_the_site_Å": 0.13, "height_over_the_clean_face's_outermost_atoms_Å": 0.13, "nearest_neighbours_Å": {"Si": [2.57, 2.63, 2.63, 2.72], "Mo": [2.64, 2.64, 2.67, 2.7]}, "bader_charge_e": 0.24, "largest_move_of_a_film_atom_Å": 0.15, "it_and_its_neighbours_Å": "W 0.00 0.00 0.13; Si 1.28 -2.22 0.15; Si 1.28 2.30 0.10; Si -2.63 0.05 0.10; Mo 2.63 0.02 -0.12; Mo -1.33 -2.26 -0.12; Mo -1.33 2.30 -0.11; Mo 0.64 -1.11 -2.25; Si -0.67 1.16 -2.24"}}, {"site_under_the_outermost_atoms_Å": 2.3, "the_guest_lies": "in the site", "formation_energy_eV": {"rev-vdW-DF2": 2.39, "RPBE": 2.39, "BEEF-vdW": 2.47, "r²SCAN+rVV10": 2.71, "range": "0.32 eV, 13% of their mean size", "signs": "agree"}, "energy_over_that_at_4.5_Å_eV": {"rev-vdW-DF2": -0.79, "RPBE": -0.79, "BEEF-vdW": -0.8, "r²SCAN+rVV10": -0.79, "range": "0.01 eV, 1% of their mean size", "signs": "agree"}, "in_rev-vdW-DF2": {"move_off_the_site_Å": 0.25, "height_over_the_clean_face's_outermost_atoms_Å": -2.01, "nearest_neighbours_Å": {"Mo": [2.44, 2.64, 2.67, 2.67, 2.87], "Si": [2.64, 2.65, 2.65, 2.68, 2.83]}, "bader_charge_e": 0.28, "largest_move_of_a_film_atom_Å": 0.29, "it_and_its_neighbours_Å": "W 0.00 0.00 -2.01; Mo 0.68 -1.18 0.01; Mo -1.31 2.27 -2.27; Si 1.32 -2.28 -2.26; Si 1.33 2.28 -2.27; Si -2.64 -0.01 -2.27; Mo 2.65 -0.03 -2.32; Mo -1.30 -2.31 -2.32; Si -0.69 1.20 0.29; Si -0.65 1.12 -4.52; Mo 0.67 -1.15 -4.55"}}, {"site_under_the_outermost_atoms_Å": 4.5, "the_guest_lies": "in the site", "formation_energy_eV": {"rev-vdW-DF2": 3.18, "RPBE": 3.18, "BEEF-vdW": 3.27, "r²SCAN+rVV10": 3.5, "range": "0.32 eV, 10% of their mean size", "signs": "agree"}, "in_rev-vdW-DF2": {"move_off_the_site_Å": 0.25, "height_over_the_clean_face's_outermost_atoms_Å": -4.3, "nearest_neighbours_Å": {"Mo": [2.52, 2.64, 2.65, 2.66, 2.83], "Si": [2.58, 2.65, 2.66, 2.66, 2.81]}, "bader_charge_e": 0.29, "largest_move_of_a_film_atom_Å": 0.16, "it_and_its_neighbours_Å": "W 0.00 0.00 -4.30; Mo 0.70 -1.21 -2.20; Si -0.68 1.18 -2.10; Mo -1.31 2.27 -4.54; Si 1.32 -2.29 -4.53; Mo 2.64 -0.01 -4.56; Mo -1.31 -2.29 -4.56; Si 1.32 2.29 -4.56; Si -2.64 0.01 -4.56; Si -0.65 1.13 -6.79; Mo 0.66 -1.14 -6.81"}}], "run_times": ["rev-vdW-DF2 single points on a crystal at several volumes in VASP, 3 runs (1 to 3 atoms): 395 to 444 s each on 16 vCPUs (AMD EPYC).", "RPBE single points on a crystal at several volumes in VASP, 3 runs (1 to 3 atoms): 21 to 72 s each on 16 vCPUs (AMD EPYC).", "BEEF-vdW single points on a crystal at several volumes in VASP, 3 runs (1 to 3 atoms): 228 to 454 s each on 16 vCPUs (AMD EPYC, Intel Xeon).", "r²SCAN+rVV10 single points on a crystal at several volumes in VASP, 3 runs (1 to 3 atoms): 94 to 568 s each on 16 vCPUs (AMD EPYC).", "a search with the learned potential PET-MAD, 4 runs (54 atoms): 48 to 53 s each on 16 vCPUs (AMD EPYC).", "rev-vdW-DF2 relaxation of a slab in VASP, with the learned potential PET-MAD choosing the steps, 5 runs (54 atoms): 353 to 900 s each on 16 vCPUs (AMD EPYC, Intel Xeon).", "rev-vdW-DF2 single point on a slab in VASP, with Bader's charges by critic2, 4 runs (54 atoms): 416 to 697 s each on 16 vCPUs (AMD EPYC, Intel Xeon).", "RPBE, BEEF-vdW and r²SCAN+rVV10 single points on a slab in VASP, 4 runs (54 atoms): 1,748 to 2,332 s each on 16 vCPUs (AMD EPYC, Intel Xeon).", "rev-vdW-DF2 test for spin in VASP, 4 runs (54 atoms): 1,190 to 5,732 s each on 16 vCPUs (AMD EPYC, Intel Xeon)."]}